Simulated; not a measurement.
{"material": "amorphous SiO₂/largely crystalline HfO₂ with an oxide layer of 50% Po and 50% Y, at 3.6×10¹⁴ cations/cm²", "family": "thinner and thicker dipole layers between amorphous silica and largely crystalline hafnia", "design": {"dopant": "Y", "codopant": "Po", "share": 50, "cations": 4}, "added_cations_1e14_per_cm2": {"Po": 1.81, "Y": 1.81}, "method": "Learned potentials made this structure. NEP89 quenched the two films, and PET-MAD relaxed them, and then, with every mass set to 25 u, melted the middle of the stack at 5000 K, held it at 3200 K for 4.5 ps, cooled it to 1400 K in 9 ps and then to 100 K, and relaxed it. r²SCAN at 500 eV (PAW, Γ point, dipole correction) then relaxed it for up to 12 steps, towards 0.12 eV/Å. Atoms tagged 0 stayed where the potentials put them, and those tagged 2 moved as one body. The undoped stacks' and crystalline oxides' values were calculated beforehand in the DFT code, with the same PAW files. A threshold shift is the vacuum step of a blank, which is the same stack with a layer of HfO₂, less this stack's. The blank's layer has as many cations as this one. What HSE06 adds to the blank is taken from a blank with eight. No cell was tested for whether bonds still join the silica to the hafnia.", "check_against_measurements": "At this dose the method failed its check. With La, Al and Y, mean shifts from the blank were 0.165 V off, where predicting no shift gives 0.166, though the three came out in the measured order. From the stack with no layer, which wasn't the check's zero, they were 0.05 V off. The measured values were interpolated or scaled from other doses, and the other elements and quantities are unchecked at this one. No measured shift was compared for Po. Measured with Y alone, in other stacks: −0.14 V for 0.1 nm of its oxide, and −0.22 V for 0.7 nm (Zheng et al., IEEE Transactions on Electron Devices, 2022).", "limits": "There is no silicon channel, gate metal or fixed charge, and the layer was put at the interface by hand. The potentials have no explicit long-range electrostatics. PET-MAD's energies favour large dipoles more than r²SCAN's do, so it probably exaggerates differences between layers. The slab's free faces can set its gap. The melt's height is fixed by an assumed volume for each oxide, which the added thickness mostly repeats.", "note": "This is one small glass. Its step scatters from glass to glass by 0.6 to 1.2 V, depending on the layer, so only the mean of many is a prediction. A state's shares are as the DFT code divides it among the atoms, and another division would give other shares.", "zero_of_the_shifts": "The blank only adds HfO₂ to HfO₂, which should shift nothing, yet its vacuum step lies 0.21 ± 0.05 V from that of the stack with no layer, for an unknown cause. So the zero of these shifts is unsure by about that much, and those from the blank were mostly more negative than the measured ones.", "threshold_shift_of_all_cells_V": {"mean": -0.517, "standard_error": 0.073, "cells": 127, "mean_from_the_stack_with_no_layer": -0.297}, "r2SCAN": {"vacuum_step_hafnia_less_silica_eV": -0.466, "slab_gap_eV": 2.675, "highest_filled_state_shares": {"Si": 0.0, "O": 0.95, "Hf": 0.05, "Po": 0.0, "Y": 0.0}, "lowest_empty_state_shares": {"Si": 0.02, "O": 0.44, "Hf": 0.0, "Po": 0.52, "Y": 0.01}, "threshold_shift_V": -1.227, "largest_force_left_eV_per_angstrom": 0.071, "dopants": {"Po": {"effective_coordination_number": 3.1, "oxygen_bond_angstrom": 2.018, "share_of_its_oxygens_on_Si": 0.71, "share_of_its_oxygens_on_Hf": 0.14}, "Y": {"effective_coordination_number": 6.04, "oxygen_bond_angstrom": 2.309, "share_of_its_oxygens_on_Si": 0.42, "share_of_its_oxygens_on_Hf": 0.67}}, "Si_O_Si_bridges": 42, "oxygens_on_one_Si": 12, "O_O_bonds": 0}, "structure_from_the_learned_potentials": {"cell_angstrom": [10.5, 10.5, 28.0], "elements": "Si Si O O O Si O Si Si O O Si O O Si O O O O O O Si O O Si Si Si Si O O O Si O O O O Si O Si O O O O O Si O O O Si O O Si O Si O O Si O O O Si O Si O O O O O Si O Si O Hf O Hf O O O O O O O O O Hf Hf Hf Hf O O O O O O O Hf Hf Hf O O O O O Hf Hf O O O O Hf O Hf O O O Hf O Hf Hf O Hf O O Hf O O O O Hf Hf Hf O Hf O O O O O Hf O Hf O O O Po O O O Po Y Y O O O O", "tags": "11010011101110000100101101000010011000100000001101111100010111110011101111111111112121212122211211222122222122221212212212121221212111212111122211111111111", "positions_angstrom": [[1.136, 6.394, 14.042], [5.589, 7.417, 9.654], [6.332, 1.3, 5.395], [4.077, 3.768, 12.24], [5.314, 8.679, 8.602], [4.929, 1.329, 6.249], [5.567, 2.075, 10.895], [8.46, 4.388, 10.735], [9.598, 1.984, 11.925], [9.841, 3.925, 7.122], [7.305, 4.303, 11.929], [6.764, 1.192, 11.513], [1.537, 3.621, 11.936], [1.359, 10.039, 5.642], [8.41, 9.022, 7.589], [3.289, 8.158, 5.822], [5.456, 6.79, 6.618], [8.995, 5.945, 10.794], [3.045, 9.826, 7.834], [9.927, 9.384, 7.16], [4.336, 6.549, 10.22], [8.284, 3.799, 7.584], [2.969, 2.592, 10.1], [9.316, 1.638, 13.446], [10.483, 0.13, 6.287], [1.043, 9.376, 14.594], [7.74, 1.018, 6.169], [6.879, 6.454, 7.313], [4.402, 2.863, 6.329], [0.426, 1.409, 7.157], [0.382, 1.226, 11.218], [3.821, 6.833, 6.601], [3.861, 0.31, 5.558], [8.544, 4.105, 14.394], [7.982, 6.464, 13.211], [8.003, 7.577, 6.984], [0.567, 2.962, 7.548], [3.082, 6.84, 8.079], [1.615, 3.55, 10.291], [7.867, 2.301, 7.156], [8.279, 9.181, 9.181], [9.19, 0.723, 5.416], [6.716, 6.516, 8.932], [3.444, 5.372, 5.974], [4.472, 10.071, 8.608], [1.948, 3.514, 6.974], [6.458, 0.919, 13.118], [4.027, 10.384, 10.131], [2.856, 9.693, 6.204], [1.598, 7.837, 14.568], [9.689, 3.538, 11.377], [3.313, 5.741, 9.232], [6.486, 7.826, 10.932], [9.128, 6.864, 12.136], [8.104, 3.951, 9.175], [0.556, 2.949, 9.166], [3.469, 4.04, 6.924], [8.222, 1.635, 11.07], [7.447, 10.14, 6.951], [10.004, 9.462, 15.114], [7.447, 4.922, 13.482], [4.126, 9.73, 13.758], [2.665, 4.115, 13.015], [0.046, 6.67, 12.864], [3.98, 4.497, 8.429], [5.157, 0.792, 7.782], [1.999, 5.118, 9.927], [6.762, 10.149, 11.034], [4.051, 2.42, 11.317], [7.414, 4.981, 6.888], [7.702, 8.89, 10.644], [8.883, 8.429, 11.662], [7.711, 6.691, 18.305], [2.43, 5.681, 13.348], [7.613, 1.792, 18.464], [0.571, 3.286, 16.918], [2.06, 10.241, 15.534], [6.092, 4.982, 14.34], [1.173, 9.917, 13.073], [2.652, 3.338, 14.442], [5.992, 5.558, 18.263], [9.465, 2.566, 19.017], [2.491, 9.695, 22.596], [7.716, 8.206, 16.984], [2.489, 3.011, 21.071], [2.381, 4.173, 16.401], [5.988, 8.26, 21.077], [9.51, 9.295, 17.071], [4.239, 6.857, 20.591], [5.917, 2.87, 18.813], [9.49, 9.692, 22.601], [7.739, 9.379, 20.784], [2.488, 1.635, 22.543], [9.462, 8.084, 18.918], [0.841, 8.223, 17.087], [4.241, 0.346, 22.168], [2.616, 9.388, 17.353], [9.414, 4.483, 16.268], [2.49, 6.886, 22.546], [0.739, 9.379, 20.781], [0.742, 6.858, 20.59], [0.121, 0.25, 17.733], [0.739, 4.129, 20.778], [5.989, 3.012, 21.071], [7.74, 0.345, 22.169], [2.487, 4.444, 22.598], [7.738, 6.859, 20.59], [2.554, 7.985, 18.975], [4.238, 1.608, 20.587], [7.74, 5.595, 22.17], [0.742, 1.607, 20.585], [9.49, 3.011, 21.071], [2.26, 5.603, 17.966], [5.991, 4.44, 22.6], [6.508, 9.961, 15.272], [4.239, 5.595, 22.172], [7.741, 1.607, 20.586], [6.041, 9.431, 17.34], [0.74, 5.595, 22.169], [9.49, 6.882, 22.544], [0.836, 1.89, 18.477], [4.24, 4.129, 20.783], [2.555, 2.901, 19.036], [9.49, 8.261, 21.075], [2.532, 0.363, 18.663], [4.243, 9.382, 20.78], [9.49, 1.631, 22.54], [4.216, 5.145, 16.525], [2.491, 8.262, 21.074], [4.194, 1.577, 18.437], [0.74, 0.346, 22.167], [6.034, 8.032, 18.92], [4.216, 6.543, 18.285], [9.677, 5.628, 18.01], [5.989, 9.689, 22.605], [4.336, 0.126, 16.852], [9.49, 4.442, 22.598], [3.322, 2.466, 16.76], [6.071, 4.375, 16.272], [7.73, 5.604, 16.484], [0.74, 6.833, 18.509], [5.991, 1.629, 22.538], [7.74, 4.129, 20.781], [5.987, 6.88, 22.546], [5.975, 9.296, 13.464], [7.996, 0.319, 17.094], [6.007, 0.367, 18.71], [5.786, 2.463, 15.537], [2.037, 10.495, 11.343], [3.901, 1.323, 14.962], [7.778, 1.534, 15.034], [0.678, 5.41, 15.288], [8.035, 3.018, 16.8], [3.301, 1.321, 12.334], [4.286, 8.119, 17.034]]}, "structure_after_r2SCAN": {"cell_angstrom": [10.5, 10.5, 28.0], "elements": "Si Si O O O Si O Si Si O O Si O O Si O O O O O O Si O O Si Si Si Si O O O Si O O O O Si O Si O O O O O Si O O O Si O O Si O Si O O Si O O O Si O Si O O O O O Si O Si O Hf O Hf O O O O O O O O O Hf Hf Hf Hf O O O O O O O Hf Hf Hf O O O O O Hf Hf O O O O Hf O Hf O O O Hf O Hf Hf O Hf O O Hf O O O O Hf Hf Hf O Hf O O O O O Hf O Hf O O O Po O O O Po Y Y O O O O", "tags": "11010011101110000100101101000010011000100000001101111100010111110011101111111111112121212122211211222122222122221212212212121221212111212111122211111111111", "positions_angstrom": [[1.219, 6.53, 13.922], [5.59, 7.424, 9.65], [6.332, 1.3, 5.395], [4.116, 3.966, 12.028], [5.314, 8.679, 8.602], [4.929, 1.329, 6.249], [5.592, 2.176, 10.772], [8.479, 4.49, 10.7], [9.626, 2.111, 11.856], [9.841, 3.925, 7.122], [7.355, 4.373, 11.9], [6.779, 1.298, 11.424], [1.578, 3.664, 11.94], [1.359, 10.039, 5.642], [8.41, 9.022, 7.589], [3.289, 8.158, 5.822], [5.456, 6.79, 6.618], [8.992, 6.057, 10.759], [3.045, 9.826, 7.834], [9.927, 9.384, 7.16], [4.345, 6.536, 10.199], [8.284, 3.799, 7.584], [2.932, 2.59, 10.065], [9.357, 1.78, 13.374], [10.483, 0.13, 6.287], [1.136, 9.494, 14.433], [7.74, 1.018, 6.169], [6.879, 6.454, 7.313], [4.402, 2.863, 6.329], [0.426, 1.409, 7.157], [0.417, 1.367, 11.17], [3.821, 6.833, 6.601], [3.861, 0.31, 5.558], [8.823, 4.398, 14.214], [7.883, 6.609, 13.127], [8.003, 7.577, 6.984], [0.567, 2.962, 7.548], [3.082, 6.84, 8.079], [1.574, 3.565, 10.3], [7.867, 2.301, 7.156], [8.279, 9.181, 9.181], [9.19, 0.723, 5.416], [6.716, 6.516, 8.932], [3.444, 5.372, 5.974], [4.472, 10.071, 8.608], [1.948, 3.514, 6.974], [6.447, 1.033, 13.014], [4.077, 10.387, 10.128], [2.856, 9.693, 6.204], [1.717, 7.965, 14.426], [9.747, 3.66, 11.29], [3.305, 5.737, 9.231], [6.46, 7.899, 10.919], [9.101, 6.972, 12.119], [8.104, 3.951, 9.175], [0.556, 2.949, 9.166], [3.469, 4.04, 6.924], [8.249, 1.739, 11.014], [7.447, 10.14, 6.951], [10.09, 9.585, 14.919], [7.525, 5.019, 13.45], [4.156, 9.816, 13.617], [2.751, 4.286, 12.898], [0.006, 6.78, 12.863], [3.98, 4.497, 8.429], [5.157, 0.792, 7.782], [1.973, 5.128, 9.895], [6.776, 10.25, 10.946], [4.093, 2.548, 11.232], [7.414, 4.981, 6.888], [7.682, 8.957, 10.632], [8.853, 8.541, 11.666], [7.847, 6.834, 18.139], [2.47, 5.861, 13.111], [7.76, 1.915, 18.256], [0.692, 3.418, 16.741], [2.138, 10.402, 15.342], [6.232, 4.865, 14.358], [1.255, 9.93, 12.871], [2.847, 3.563, 14.332], [6.114, 5.741, 18.207], [9.583, 2.772, 18.806], [2.625, 9.904, 22.38], [7.836, 8.293, 16.773], [2.623, 3.22, 20.854], [2.516, 4.298, 16.322], [6.122, 8.469, 20.86], [9.614, 9.416, 16.882], [4.373, 7.066, 20.374], [6.075, 3.079, 18.424], [9.624, 9.9, 22.385], [7.873, 9.588, 20.567], [2.622, 1.844, 22.327], [9.588, 8.266, 18.714], [0.966, 8.406, 16.89], [4.375, 0.555, 21.952], [2.768, 9.516, 17.136], [9.562, 4.595, 16.111], [2.623, 7.094, 22.33], [0.873, 9.587, 20.564], [0.876, 7.067, 20.373], [0.115, 0.447, 17.539], [0.873, 4.338, 20.562], [6.123, 3.221, 20.854], [7.874, 0.553, 21.953], [2.621, 4.652, 22.381], [7.872, 7.068, 20.374], [2.695, 8.172, 18.762], [4.372, 1.816, 20.37], [7.874, 5.804, 21.953], [0.876, 1.816, 20.369], [9.624, 3.22, 20.854], [2.379, 5.784, 17.817], [6.125, 4.649, 22.384], [6.596, 10.016, 15.104], [4.373, 5.804, 21.955], [7.875, 1.816, 20.37], [6.177, 9.577, 17.183], [0.874, 5.803, 21.952], [9.624, 7.091, 22.327], [0.948, 2.031, 18.276], [4.374, 4.338, 20.566], [2.687, 3.1, 18.792], [9.624, 8.47, 20.858], [2.619, 0.519, 18.43], [4.376, 9.59, 20.563], [9.623, 1.84, 22.323], [4.362, 5.215, 16.487], [2.624, 8.47, 20.857], [4.307, 1.706, 18.218], [0.874, 0.555, 21.95], [6.17, 8.226, 18.732], [4.338, 6.701, 18.123], [9.824, 5.822, 17.806], [6.123, 9.898, 22.388], [4.456, 0.22, 16.68], [9.624, 4.65, 22.382], [3.379, 2.529, 16.561], [6.195, 4.362, 16.365], [7.816, 5.614, 16.428], [0.87, 7.017, 18.311], [6.124, 1.838, 22.322], [7.874, 4.338, 20.564], [6.121, 7.089, 22.329], [5.986, 9.378, 13.352], [8.048, 0.384, 16.934], [6.11, 0.555, 18.544], [5.876, 2.444, 15.528], [2.099, 10.696, 11.25], [4.008, 1.453, 14.787], [7.821, 1.549, 14.914], [0.858, 5.548, 15.184], [8.214, 3.064, 16.556], [3.397, 1.467, 12.298], [4.428, 8.22, 16.813]]}, "run_times": ["melt and quench of 2 cells with the learned potential PET-MAD, 64 runs (155 atoms): 2,011 to 4,575 s each on 4 vCPUs (AMD EPYC, Intel Xeon).", "r²SCAN relaxation, 128 runs (155 atoms): 317 to 1,698 s each on 16 vCPUs (AMD EPYC, Intel Xeon).", "HSE06 single point, 4 runs (155 atoms): 602 to 861 s each on 16 vCPUs (AMD EPYC)."]}